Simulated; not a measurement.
{"material": "Ag(001) on B-ended MoB₂(0001) (rhombohedral MoB₂ structure)", "family": "metal films on borides", "design": {"metal": "Ag(001)", "substrate": "MoB2(0001):B"}, "interface": "Ag(001) on B-ended MoB₂(0001) (rhombohedral MoB₂ structure)", "metal_structure": "fcc", "model": "A clean film on a clean face, at 0 K. It is strained to a common cell with at least six of its atoms to a layer, and never to a smaller one or a multiple of that, even where the two lattices match, so it usually meets the face at many different sites. The work of adhesion is the work to part them, or twice the metal's surface energy if that is less. The contact angle follows from it by the Young–Dupré equation.", "method": "r²SCAN+rVV10 with PAW at 450 eV, in the DFT code. The learned potential PET-MAD searched for the face's reconstruction and the film's placing, and DFT relaxed the lowest that it found, with the ceramic's lower half held and the film's outer layers rigid. There is no dipole correction. Each material's crystal and surface energy, and an insulator's band edges, were calculated once beforehand, and aren't among this design's timed runs.", "check_against_measurements": {"summary": "The work of adhesion was compared with published wetting, mostly read at second hand (Samsonov 1973, Passerone 2006 and 2007, and others). Nearly all is of liquid drops, whose works were divided by 0.78, the median ratio of the liquids' measured tensions to the calculated surface energies. On 18 pairs, changes were 1.21 J/m² off, against 1.36 for predicting none. All 18 were calculated to wet fully, though 13 were measured at over 90°, perhaps on oxidised faces. Each value is then twice the metal's surface energy, whatever the substrate. With one disputed pair, Cu on TiB₂, the method is no better than predicting no change. The height is unchecked. Those pairs are all on TiB₂, ZrB₂ and HfB₂, so the other borides are unchecked, as are films of Sb, Bi and compounds.", "properties": {"work of adhesion": {"bar": "missed, with an error in a change of 1.21 J/m² where at most 0.45 was allowed, and 55% of signs right where 80% were needed", "least_change_taken_as_resolved": "1.3 J/m²"}}}, "warnings": ["This face's ending names its highest atoms, or an ionic crystal's highest cation, which needn't make up its whole outer plane."], "work_of_adhesion_J_per_m2": 2.3, "work_to_part_J_per_m2": 2.3, "work_to_part_before_sides_relax_J_per_m2": 2.33, "work_to_part_by_PET_MAD_J_per_m2": 1.58, "given_back_as_sides_relax_J_per_m2": {"film": 0.01, "ceramic": 0.01}, "contact_angle_degrees": 39, "metal_surface_energy_J_per_m2": 1.29, "ceramic_surface_energy_mean_of_both_faces_J_per_m2": 3.67, "first_layer_above_highest_ceramic_atom_angstrom": 2.19, "first_layer_to_nearest_ceramic_atom": {"Ag–B": {"least_angstrom": 2.29, "mean_angstrom": 2.38, "film_atoms": 11, "film_atoms_near_the_least": 11, "near_means_within_angstrom": 0.35}, "Ag–Mo": {"least_angstrom": 3.79, "mean_angstrom": 3.97, "film_atoms": 11, "film_atoms_near_the_least": 10, "near_means_within_angstrom": 0.35}}, "in_the_top_angstrom_of_a_cell_of_the_bare_face": "2 B", "area_angstrom2": 94.1, "film_principal_strains": [0.0444, -0.0133], "angle_as_laid_between_film_shortest_in_plane_bond_and_face_shortest_repeat_degrees": 13.9, "k_mesh": [3, 3, 1], "crystals": ["MoB₂ is indexed in R-3m, with a = 3.010 Å, c = 20.848 Å, as DFT relaxed it. It started from the Materials Project's entry mp-2331, which PET-MAD relaxed first."], "structure_relaxed_by_PET_MAD": {"cell_angstrom": [[-4.514, 7.819, 0.0], [-7.524, -7.819, 0.0], [0.0, 0.0, 31.596]], "elements": ["B", "B", "B", "B", "B", "B", "B", "B", "B", "B", "B", "B", "B", "B", "B", "B", "B", "B", "B", "B", "B", "B", "B", "B", "Mo", "Mo", "Mo", "Mo", "Mo", "Mo", "Mo", "Mo", "Mo", "Mo", "Mo", "Mo", "B", "B", "B", "B", "B", "B", "B", "B", "B", "B", "B", "B", "B", "B", "B", "B", "B", "B", "B", "B", "B", "B", "B", "B", "Mo", "Mo", "Mo", "Mo", "Mo", "Mo", "Mo", "Mo", "Mo", "Mo", "Mo", "Mo", "B", "B", "B", "B", "B", "B", "B", "B", "B", "B", "B", "B", "B", "B", "B", "B", "B", "B", "B", "B", "B", "B", "B", "B", "Mo", "Mo", "Mo", "Mo", "Mo", "Mo", "Mo", "Mo", "Mo", "Mo", "Mo", "Mo", "B", "B", "B", "B", "B", "B", "B", "B", "B", "B", "B", "B", "B", "B", "B", "B", "B", "B", "B", "B", "B", "B", "B", "B", "Mo", "Mo", "Mo", "Mo", "Mo", "Mo", "Mo", "Mo", "Mo", "Mo", "Mo", "Mo", "Ag", "Ag", "Ag", "Ag", "Ag", "Ag", "Ag", "Ag", "Ag", "Ag", "Ag", "Ag", "Ag", "Ag", "Ag", "Ag", "Ag", "Ag", "Ag", "Ag", "Ag", "Ag", "Ag", "Ag", "Ag", "Ag", "Ag", "Ag", "Ag", "Ag", "Ag", "Ag", "Ag", "Ag", "Ag", "Ag", "Ag", "Ag", "Ag", "Ag", "Ag", "Ag", "Ag", "Ag"], "positions_angstrom": [[-7.519, -0.876, 17.799], [-6.033, 1.742, 17.781], [-4.509, 4.348, 17.784], [-6.023, -3.479, 17.744], [-4.508, -0.87, 17.782], [-3.002, 1.732, 17.793], [-9.028, -3.476, 17.717], [-9.04, 1.741, 17.783], [-7.525, 4.343, 17.819], [-1.508, -0.871, 17.769], [-7.518, -6.088, 17.786], [-10.538, -0.878, 17.787], [-9.033, 0.0, 17.786], [-7.53, 2.606, 17.726], [-6.022, 5.217, 17.779], [-7.518, -2.616, 17.781], [-6.02, 0.004, 17.766], [-4.52, 2.604, 17.792], [-2.995, 5.203, 17.774], [-6.015, -5.219, 17.724], [-4.524, -2.604, 17.781], [-3.014, 0.001, 17.765], [-1.5, 2.605, 17.787], [-4.525, 7.816, 17.782], [-9.029, -1.729, 16.194], [-7.527, 0.863, 16.194], [-6.017, 3.486, 16.193], [-7.528, -4.352, 16.2], [-6.016, -1.723, 16.188], [-4.515, 0.871, 16.188], [-3.02, 3.466, 16.196], [-10.541, 0.851, 16.19], [-4.508, -4.333, 16.198], [-3.009, -1.731, 16.184], [-1.513, 0.859, 16.184], [-4.52, 6.081, 16.188], [-9.032, -0.001, 14.606], [-7.525, 2.607, 14.605], [-6.022, 5.212, 14.604], [-7.523, -2.606, 14.609], [-6.023, 0.002, 14.604], [-4.519, 2.606, 14.607], [-3.011, 5.21, 14.607], [-6.02, -5.217, 14.606], [-4.515, -2.604, 14.605], [-3.015, -0.001, 14.603], [-1.508, 2.601, 14.606], [-4.519, 7.816, 14.603], [-9.031, -1.738, 13.978], [-7.529, 0.872, 13.977], [-6.024, 3.476, 13.976], [-7.527, -4.344, 13.98], [-6.022, -1.736, 13.975], [-4.519, 0.871, 13.972], [-3.012, 3.475, 13.978], [-10.537, 0.869, 13.975], [-4.518, -4.343, 13.979], [-3.013, -1.738, 13.971], [-1.508, 0.869, 13.972], [-4.517, 6.08, 13.973], [-9.028, 0.0, 12.393], [-7.524, 2.608, 12.393], [-6.019, 5.213, 12.391], [-7.523, -2.606, 12.394], [-6.02, 0.001, 12.392], [-4.514, 2.608, 12.392], [-3.008, 5.213, 12.393], [-6.018, -5.212, 12.394], [-4.514, -2.606, 12.392], [-3.01, 0.001, 12.39], [-1.504, 2.607, 12.394], [0.001, 0.0, 12.391], [-9.029, -1.738, 10.839], [-7.524, 0.869, 10.839], [-6.019, 3.475, 10.839], [-7.524, -4.344, 10.839], [-6.019, -1.738, 10.839], [-4.514, 0.869, 10.839], [-3.01, 3.475, 10.839], [-10.534, 0.869, 10.839], [-4.514, -4.344, 10.839], [-3.01, -1.738, 10.839], [-1.505, 0.869, 10.839], [-4.514, 6.082, 10.839], [-7.524, -0.869, 10.789], [-6.019, 1.738, 10.789], [-4.514, 4.344, 10.789], [-6.019, -3.475, 10.789], [-4.514, -0.869, 10.789], [-3.01, 1.738, 10.789], [-9.029, -3.475, 10.789], [-9.029, 1.738, 10.789], [-7.524, 4.344, 10.789], [-1.505, -0.869, 10.789], [-7.524, -6.082, 10.789], [-10.534, -0.869, 10.789], [-9.028, -0.0, 9.233], [-7.524, 2.606, 9.233], [-6.019, 5.212, 9.233], [-7.524, -2.607, 9.233], [-6.019, -0.0, 9.233], [-4.514, 2.606, 9.233], [-3.009, 5.212, 9.233], [-6.019, -5.213, 9.233], [-4.514, -2.607, 9.233], [-3.009, -0.0, 9.233], [-1.504, 2.606, 9.233], [-4.514, 7.819, 9.233], [-7.524, -0.869, 7.6], [-6.019, 1.737, 7.6], [-4.514, 4.344, 7.6], [-6.019, -3.475, 7.6], [-4.514, -0.869, 7.6], [-3.01, 1.737, 7.6], [-9.029, -3.475, 7.6], [-9.029, 1.737, 7.6], [-7.524, 4.344, 7.6], [-1.505, -0.869, 7.6], [-7.524, -6.082, 7.6], [-10.534, -0.869, 7.6], [-9.029, -0.0, 6.978], [-7.524, 2.606, 6.978], [-6.019, 5.213, 6.978], [-7.524, -2.606, 6.978], [-6.019, -0.0, 6.978], [-4.514, 2.606, 6.978], [-3.01, 5.213, 6.978], [-6.019, -5.213, 6.978], [-4.514, -2.606, 6.978], [-3.01, -0.0, 6.978], [-1.505, 2.606, 6.978], [-0.0, -0.0, 6.978], [-7.524, -0.869, 5.5], [-6.019, 1.737, 5.5], [-4.514, 4.344, 5.5], [-6.019, -3.475, 5.5], [-4.514, -0.869, 5.5], [-3.01, 1.737, 5.5], [-9.029, -3.475, 5.5], [-9.029, 1.737, 5.5], [-7.524, 4.344, 5.5], [-1.505, -0.869, 5.5], [-7.524, -6.082, 5.5], [-10.534, -0.869, 5.5], [-12.584, -1.384, 19.898], [-7.97, 5.683, 19.901], [-7.38, 2.873, 19.995], [-10.225, 2.177, 19.976], [-13.089, 1.504, 19.924], [-15.97, 0.74, 19.894], [-10.845, 4.995, 19.962], [-13.689, 4.322, 19.998], [-12.029, -4.244, 19.993], [-11.356, 7.845, 19.967], [-9.702, -0.66, 19.986], [-10.89, -2.442, 22.003], [-13.752, -3.149, 21.994], [-5.652, 1.797, 21.996], [-8.541, 1.1, 22.019], [-11.439, 0.39, 22.001], [-14.291, -0.325, 21.975], [-9.096, 3.954, 22.019], [-11.962, 3.231, 22.024], [-14.827, 2.507, 22.005], [-9.619, 6.79, 21.989], [-12.505, 6.082, 22.02], [-12.578, -1.388, 24.059], [-7.927, 5.721, 24.059], [-7.38, 2.877, 24.059], [-10.253, 2.166, 24.059], [-13.126, 1.456, 24.059], [-15.998, 0.745, 24.059], [-10.8, 5.01, 24.059], [-13.673, 4.299, 24.059], [-12.031, -4.231, 24.059], [-11.347, 7.853, 24.059], [-9.706, -0.677, 24.059], [-10.868, -2.454, 26.096], [-13.741, -3.165, 26.096], [-5.67, 1.811, 26.096], [-8.543, 1.1, 26.096], [-11.416, 0.389, 26.096], [-14.288, -0.322, 26.096], [-9.09, 3.944, 26.096], [-11.963, 3.233, 26.096], [-14.836, 2.522, 26.096], [-9.637, 6.787, 26.096], [-12.51, 6.076, 26.096]]}, "structure_relaxed_by_DFT": {"cell_angstrom": [[-4.514, 7.819, 0.0], [-7.524, -7.819, 0.0], [0.0, 0.0, 31.596]], "elements": ["B", "B", "B", "B", "B", "B", "B", "B", "B", "B", "B", "B", "B", "B", "B", "B", "B", "B", "B", "B", "B", "B", "B", "B", "Mo", "Mo", "Mo", "Mo", "Mo", "Mo", "Mo", "Mo", "Mo", "Mo", "Mo", "Mo", "B", "B", "B", "B", "B", "B", "B", "B", "B", "B", "B", "B", "B", "B", "B", "B", "B", "B", "B", "B", "B", "B", "B", "B", "Mo", "Mo", "Mo", "Mo", "Mo", "Mo", "Mo", "Mo", "Mo", "Mo", "Mo", "Mo", "B", "B", "B", "B", "B", "B", "B", "B", "B", "B", "B", "B", "B", "B", "B", "B", "B", "B", "B", "B", "B", "B", "B", "B", "Mo", "Mo", "Mo", "Mo", "Mo", "Mo", "Mo", "Mo", "Mo", "Mo", "Mo", "Mo", "B", "B", "B", "B", "B", "B", "B", "B", "B", "B", "B", "B", "B", "B", "B", "B", "B", "B", "B", "B", "B", "B", "B", "B", "Mo", "Mo", "Mo", "Mo", "Mo", "Mo", "Mo", "Mo", "Mo", "Mo", "Mo", "Mo", "Ag", "Ag", "Ag", "Ag", "Ag", "Ag", "Ag", "Ag", "Ag", "Ag", "Ag", "Ag", "Ag", "Ag", "Ag", "Ag", "Ag", "Ag", "Ag", "Ag", "Ag", "Ag", "Ag", "Ag", "Ag", "Ag", "Ag", "Ag", "Ag", "Ag", "Ag", "Ag", "Ag", "Ag", "Ag", "Ag", "Ag", "Ag", "Ag", "Ag", "Ag", "Ag", "Ag", "Ag"], "positions_angstrom": [[-7.523, -0.867, 17.769], [-6.028, 1.742, 17.755], [-4.513, 4.345, 17.759], [-6.021, -3.476, 17.738], [-4.514, -0.867, 17.752], [-3.01, 1.736, 17.76], [-9.025, -3.477, 17.727], [-9.039, 1.74, 17.765], [-7.525, 4.344, 17.78], [-1.508, -0.87, 17.733], [-7.525, -6.086, 17.76], [-10.536, -0.874, 17.76], [-9.036, -0.002, 17.763], [-7.531, 2.607, 17.73], [-6.022, 5.215, 17.758], [-7.519, -2.608, 17.769], [-6.023, 0.003, 17.746], [-4.519, 2.608, 17.769], [-3.002, 5.205, 17.76], [-6.022, -5.214, 17.731], [-4.517, -2.605, 17.758], [-3.016, 0.002, 17.736], [-1.505, 2.603, 17.768], [-4.522, 7.815, 17.761], [-9.026, -1.739, 16.183], [-7.532, 0.868, 16.184], [-6.02, 3.482, 16.18], [-7.526, -4.35, 16.187], [-6.018, -1.733, 16.178], [-4.521, 0.873, 16.178], [-3.012, 3.468, 16.182], [-10.541, 0.86, 16.18], [-4.513, -4.338, 16.184], [-3.01, -1.735, 16.173], [-1.51, 0.864, 16.174], [-4.511, 6.077, 16.178], [-9.033, -0.001, 14.604], [-7.526, 2.609, 14.604], [-6.019, 5.213, 14.603], [-7.521, -2.606, 14.606], [-6.026, 0.004, 14.605], [-4.518, 2.608, 14.604], [-3.006, 5.21, 14.605], [-6.019, -5.216, 14.605], [-4.514, -2.603, 14.602], [-3.016, 0.002, 14.603], [-1.506, 2.602, 14.604], [-4.518, 7.815, 14.602], [-9.028, -1.739, 13.995], [-7.527, 0.87, 13.996], [-6.02, 3.476, 13.994], [-7.524, -4.345, 13.995], [-6.02, -1.737, 13.993], [-4.517, 0.87, 13.994], [-3.01, 3.474, 13.994], [-10.535, 0.867, 13.994], [-4.515, -4.343, 13.994], [-3.01, -1.737, 13.992], [-1.506, 0.867, 13.992], [-4.513, 6.079, 13.995], [-9.029, -0.001, 12.385], [-7.524, 2.606, 12.387], [-6.018, 5.213, 12.384], [-7.524, -2.608, 12.386], [-6.02, 0.0, 12.385], [-4.515, 2.606, 12.385], [-3.008, 5.212, 12.386], [-6.019, -5.213, 12.387], [-4.515, -2.607, 12.384], [-3.01, -0.0, 12.384], [-1.504, 2.606, 12.385], [0.0, -0.002, 12.384], [-9.029, -1.738, 10.839], [-7.524, 0.869, 10.839], [-6.019, 3.475, 10.839], [-7.524, -4.344, 10.839], [-6.019, -1.738, 10.839], [-4.514, 0.869, 10.839], [-3.01, 3.475, 10.839], [-10.534, 0.869, 10.839], [-4.514, -4.344, 10.839], [-3.01, -1.738, 10.839], [-1.505, 0.869, 10.839], [-4.514, 6.082, 10.839], [-7.524, -0.869, 10.789], [-6.019, 1.738, 10.789], [-4.514, 4.344, 10.789], [-6.019, -3.475, 10.789], [-4.514, -0.869, 10.789], [-3.01, 1.738, 10.789], [-9.029, -3.475, 10.789], [-9.029, 1.738, 10.789], [-7.524, 4.344, 10.789], [-1.505, -0.869, 10.789], [-7.524, -6.082, 10.789], [-10.534, -0.869, 10.789], [-9.028, -0.0, 9.233], [-7.524, 2.606, 9.233], [-6.019, 5.212, 9.233], [-7.524, -2.607, 9.233], [-6.019, -0.0, 9.233], [-4.514, 2.606, 9.233], [-3.009, 5.212, 9.233], [-6.019, -5.213, 9.233], [-4.514, -2.607, 9.233], [-3.009, -0.0, 9.233], [-1.504, 2.606, 9.233], [-4.514, 7.819, 9.233], [-7.524, -0.869, 7.6], [-6.019, 1.737, 7.6], [-4.514, 4.344, 7.6], [-6.019, -3.475, 7.6], [-4.514, -0.869, 7.6], [-3.01, 1.737, 7.6], [-9.029, -3.475, 7.6], [-9.029, 1.737, 7.6], [-7.524, 4.344, 7.6], [-1.505, -0.869, 7.6], [-7.524, -6.082, 7.6], [-10.534, -0.869, 7.6], [-9.029, -0.0, 6.978], [-7.524, 2.606, 6.978], [-6.019, 5.213, 6.978], [-7.524, -2.606, 6.978], [-6.019, -0.0, 6.978], [-4.514, 2.606, 6.978], [-3.01, 5.213, 6.978], [-6.019, -5.213, 6.978], [-4.514, -2.606, 6.978], [-3.01, -0.0, 6.978], [-1.505, 2.606, 6.978], [0.0, -0.0, 6.978], [-7.524, -0.869, 5.5], [-6.019, 1.737, 5.5], [-4.514, 4.344, 5.5], [-6.019, -3.475, 5.5], [-4.514, -0.869, 5.5], [-3.01, 1.737, 5.5], [-9.029, -3.475, 5.5], [-9.029, 1.737, 5.5], [-7.524, 4.344, 5.5], [-1.505, -0.869, 5.5], [-7.524, -6.082, 5.5], [-10.534, -0.869, 5.5], [-12.639, -1.361, 19.912], [-7.999, 5.657, 19.925], [-7.38, 2.845, 20.017], [-10.223, 2.175, 19.996], [-13.077, 1.52, 19.946], [-15.928, 0.724, 19.91], [-10.849, 4.977, 19.981], [-13.69, 4.323, 20.016], [-12.034, -4.24, 19.998], [-11.325, 7.826, 19.974], [-9.71, -0.658, 19.989], [-10.903, -2.441, 21.975], [-13.757, -3.155, 21.972], [-5.643, 1.791, 21.974], [-8.536, 1.09, 21.996], [-11.438, 0.386, 21.98], [-14.293, -0.327, 21.969], [-9.098, 3.944, 22.001], [-11.964, 3.229, 22.007], [-14.831, 2.51, 21.985], [-9.619, 6.783, 21.977], [-12.512, 6.08, 21.998], [-12.58, -1.389, 24.0], [-7.929, 5.72, 24.0], [-7.382, 2.876, 24.0], [-10.254, 2.166, 24.0], [-13.127, 1.455, 24.0], [-16.0, 0.744, 24.0], [-10.802, 5.009, 24.0], [-13.674, 4.298, 24.0], [-12.033, -4.232, 24.0], [-11.349, 7.852, 24.0], [-9.707, -0.678, 24.0], [-10.87, -2.455, 26.038], [-13.743, -3.166, 26.038], [-5.672, 1.81, 26.038], [-8.544, 1.099, 26.038], [-11.417, 0.388, 26.038], [-14.29, -0.322, 26.038], [-9.092, 3.943, 26.038], [-11.964, 3.232, 26.038], [-14.837, 2.521, 26.038], [-9.639, 6.786, 26.038], [-12.512, 6.075, 26.038]]}, "run_times": ["search of a film's placings with PET-MAD (188 atoms): 55 s on 16 vCPUs (AMD EPYC).", "r²SCAN+rVV10 relaxation of a slab, 5 runs (44 to 188 atoms): 122 to 345 s each on 16 vCPUs (AMD EPYC, Intel Xeon)."]}